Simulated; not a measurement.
{"formula": "Y3Ga5O12", "space_group": "Ia-3d", "property": "point defect", "of": {"defect": "Ga vacancy", "site": ["Ga", "24d", 0.375, 0, 0.25]}, "method": {"name": "r²SCAN supercell at one k-point, searched from several starting structures in PBEsol, corrected for its size, and set against HSE06's band edges", "program": "VASP 6.6.1, with our DFT code for the band edges and the permittivity, and pydefect 0.10.1 for the correction", "known_error": "This sort of defect wasn't checked systematically, but donors' levels deeper than 0.1 eV were 0.4 eV from measured ones on average, and anion vacancies' 0.6 eV, and localised holes were up to 0.8 eV too deep; formation energies were 0.5 eV off for Schottky and Frenkel pairs, nearly all in halides, and a like calculation of neutral oxygen vacancies was 0.8 eV off."}, "notes": ["At a charge of −1 or above, the vacancy's holes can bond the anions around it in many ways. So further starting structures brought those anions together, or moved one towards the empty site. The most promising new structures, if any, were also relaxed in r²SCAN, and count where it finds them clearly lower. A still lower one isn't ruled out.", "The remaining notes are on the crystal's structure and ground state.", "The gap in r²SCAN is typically 20 to 30% too narrow, by our tests."], "caution": "Some of these results are doubtful; see the notes after them.", "values": {"host_band_gap_eV": 5.35, "stable_charges": null, "transition_levels": [{"charges": "-1/-2", "above_valence_band_eV": null, "below_conduction_band_eV": null}, {"charges": "-2/-3", "above_valence_band_eV": 2.7, "below_conduction_band_eV": 2.65, "kind": "hole localised at the defect"}], "formation_energy_with_fermi_level_at_valence_band_top_eV": {"+3": 0.31, "+2": 1.45, "+1": 2.95, "-1": null, "-2": 9.34, "-3": 12.04}, "formation_energy_with_fermi_level_in_mid_gap_eV": 3.99, "growth_for_these_energies": {"favours_the_defect": "most", "chemical_potentials_from_elements_at_0_K_eV": {"Ga": -3.83}, "in_equilibrium_with": ["O₂ gas at 1000 K and 1 bar", "solid Y₃GaO₆ from the Materials Project"]}, "opposite_growth": {"chemical_potentials_from_elements_at_0_K_eV": {"Ga": 0.0}, "in_equilibrium_with": ["elemental Ga"], "adds_to_formation_energy_eV": 3.83}, "unpaired_electrons": {"-2": 1, "-3": 0}, "capture_of_a_carrier": {"charge_before": -2, "captures": "electron", "zero_phonon_line_eV": 2.65, "relaxation_energy_eV": 1.21, "mean_phonon_energy_meV": 50, "huang_rhys_factor": 24.2, "classical_barrier_to_nonradiative_capture_eV": 0.43, "emission_peak_if_radiative_eV": 1.44, "emission_width_at_300_K_eV": 0.67}}, "structure": {"cell": {"a": 12.282}, "sites": [["Y", "24c", 0.125, 0, 0.25], ["Ga", "16a", 0, 0, 0], ["Ga", "24d", 0.375, 0, 0.25], ["O", "96h", 0.0276, 0.0552, 0.6499]], "relaxed_in": "r²SCAN", "starting_structure": "a measured one from the Crystallography Open Database"}, "ground_state": {"method": "r²SCAN", "program": "our DFT code", "energy_above_hull_meV_per_atom": 0, "magnetic_order": "none"}, "notes_on_the_results": {"notes": ["Charges from +3 to −3 were calculated, in a supercell of 80 atoms whose images lie 10.6 Å apart. There, at one mean-value k-point, away from Γ, VASP relaxed 48 defect structures with PBEsol, and then, with r²SCAN, the best at each charge that the defect held. A relaxation stops, often at its first step in the second functional, once it is predicted to gain under 4 meV more in the first or 8 meV in the second, and that gain is counted. One that runs out of steps may have up to 50 meV left. The size correction (after Kumagai and Oba) uses a static permittivity of 12.5. Of two sites it is on the one that is lowest at a charge of −3, by 0.66 eV in PBEsol. Its other charges were started only there, and on another site its levels may differ.", "Aligned by the mean electrostatic potential, HSE06's valence-band top lies 0.77 eV below r²SCAN's, and its conduction-band bottom 0.32 eV above r²SCAN's, whose gap is 4.25 eV with the supercell's settings. Unless it is said below, a deep level stays put while those edges move, so its depth changes by that edge's shift.", "The level (−1/−2) isn't given: a further hole may well be held like the one before it, but this method can't show how deeply. At the level (−2/−3) the hole is localised on a single O (one with 1 Ga and 2 Y neighbours). Its energy is taken from the orbital that it empties, in the distorted cell with that orbital filled, since r²SCAN would spread it out, and moves with the valence-band top from r²SCAN to HSE06.", "At a charge of −3, its 4 nearest O (at first 1.84 Å away) move about 0.2 Å outwards. At a charge of +1, one O atom nearby moves 1.8 Å, into the empty site, and then has 2 O at 1.45 Å. At a charge of +2, with one unpaired electron and 68% of the atoms' spin on two O, one O atom nearby moves 1.8 Å, into the empty site, and then has 2 O at 1.40 to 1.43 Å. At a charge of +3, one O atom nearby moves 1.6 Å, into the empty site, and then has 2 O at 1.43 Å, while one other O atom moves 1.5 Å towards the site, and 4 atoms have between them formed 3 O–O bonds of 1.43 Å. At a charge of −2 the defect has the localised hole. 74% of its orbital is on one O, with 6% on another O nearby. The first O's bond to Ga, of 1.89 Å, lengthens by 0.07 Å, and its 2 bonds to Y, of 2.18 Å, lengthen by between 0.16 and 0.23 Å.", "At a charge of −2 the defect can capture an electron from the conduction-band bottom, which frees 2.65 eV. The atoms then move, by 2.5 amu^½ Å in mass-weighted distance, and give 1.21 eV to phonons, so the emission peaks at 1.44 eV. Of that relaxation, 0.40 eV is the correction for the cell's size, mostly for the ions' polarisation beyond it. The motion and its forces are only those within the cell. By the forces that set off that motion, the phonons' mean energy is 50 meV, and so the Huang–Rhys factor is 24. That makes the band 0.58 eV wide at half its height in the cold, and 0.67 eV at 300 K. The two states' parabolas cross 0.43 eV up, which is the classical barrier to capture without light. Any error in HSE06's gap passes into these energies. Stiff modes rule the phonons' mean energy, so the Huang–Rhys factor is a lower bound. In our tests in GaN, this method's emission peaks were 0.15 to 0.9 eV too low.", "These further numbers aren't settled. A state at a charge of −1 isn't counted, since this method can't put a further, loosely held hole on the same footing as the trapped first one. If it is counted, then by r²SCAN's own states, at +3, +2, +1, 0, −1, −2 and −3, without the trapped one, the metastable (−1/−2) lies 2.14 eV above the valence-band top, and (0/−2) lies 2.29 eV above the valence-band top.", "By this method a hole also traps itself in the perfect crystal, by 0.60 eV, so no more than the rest of its depth binds it to the defect. Whether a charge more positive than −1 is stable isn't known, since that turns on an energy that this method can't give.", "These numbers aren't settled, and are only for information. The charges that came out stable are +3, +2, +1, −2 and −3. With the Fermi level at the valence-band top, the formation energy came out at 5.14 eV at a charge of 0 and 9.09 eV or less at −1. A bound isn't a run's energy, but that of the next charge with a weakly bound carrier added. Counted from the valence-band top, the runs put the level (+3/+2) at 1.14 eV, the level (+2/+1) at 1.49 eV and the level (+1/−2) at 2.13 eV.", "O₂ is taken as no richer than at 1000 K and 1 bar, and all else is at 0 K. With the Fermi level less than 1.34 eV below the conduction-band bottom its energy is below zero, so it would form until it had pushed the Fermi level back.", "The size correction reaches 2.0 eV, so the energy at a charge of −3 is less sure. Only the nearest neighbours are listed, so longer bonds may be left out. HSE06 often makes so wide a gap too narrow, by a few tenths of an eV or, in the widest, by over 2 eV, so levels may lie further from one edge or both than is given, and one just inside the true gap may be missed. The edges' error also passes into the formation energies of charged states, and of those with a shallow or localised carrier."]}, "run_times": {"this_property": ["Our DFT code, r²SCAN single point (80 atoms, 3×3×3 k-mesh): 10 s on 16 vCPUs (AMD EPYC).", "Our DFT code, HSE06 single point (80 atoms, 2×2×2 k-mesh): 2.6 min on 32 vCPUs (AMD EPYC).", "Our DFT code, r²SCAN single point with band energies (80 atoms, 3×3×3 k-mesh, bands at 4 k-points): 16 s on 16 vCPUs (AMD EPYC).", "Our DFT code, r²SCAN DFPT Γ-point phonons, permittivity and Born charges with their ground state (80 atoms, 3×3×3 k-mesh, further k-points of its own for the field's response): 7.0 min on 16 vCPUs (AMD EPYC).", "pydefect, finite-size charge corrections, 57 runs: 2 to 5 s each on 4 vCPUs, summing to 2.2 min.", "Its runs, timed or not, include those on the perfect crystal, and any on an element, but not those behind its hull of competing phases."]}}